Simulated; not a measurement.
{"formula": "Sr2Pd4Ga3Bi", "space_group": "P-4m2", "property": "electric field gradients and quadrupole couplings", "method": {"name": "r²SCAN", "program": "our DFT code", "known_error": "In our tests on 74 crystals, 83 quadrupole couplings of various elements lay typically 10% from the measured ones, and within 25% four times in five, though small ones can be far off."}, "notes": ["The gradients are for atoms at rest. Vzz is the tensor's principal value of largest size. A coupling is the size of eQVzz/h, for the isotope's tabulated quadrupole moment Q (Stone, IAEA, INDC(NDS)-0833, 2021, and for Bi arXiv:2503.19488). A site's number counts its element's sites in the structure's order. The gradients are calculated with harder PAW data than usual, which can change the gradients at elements other than Bi by about a tenth.", "Spin–orbit coupling is left out, which can move the gradients at and beside Bi. In our tests it moved some heavy elements' by next to nothing, and Bi's in Bi₂Se₃ by over half."], "caution": "Some of these results are doubtful; see the notes after them.", "values": {"sites": {"Sr": {"Vzz_1e21_V_per_m2": -1.65, "asymmetry": 0.79, "isotope": "87Sr", "quadrupole_coupling_size_MHz": 12.2, "highest_NQR_line_MHz": 1.92}, "Pd1": {"Vzz_1e21_V_per_m2": 8.3, "asymmetry": 0.0, "isotope": "105Pd", "quadrupole_coupling_size_MHz": 132, "highest_NQR_line_MHz": 39.7}, "Pd2": {"Vzz_1e21_V_per_m2": 8.1, "asymmetry": 0.0, "isotope": "105Pd", "quadrupole_coupling_size_MHz": 129, "highest_NQR_line_MHz": 38.8}, "Pd3": {"Vzz_1e21_V_per_m2": 4.93, "asymmetry": 0.3, "isotope": "105Pd", "quadrupole_coupling_size_MHz": 78.6, "highest_NQR_line_MHz": 23.2}, "Ga1": {"Vzz_1e21_V_per_m2": -4.18, "asymmetry": 0.0, "isotope": "69Ga", "quadrupole_coupling_size_MHz": 17.3, "highest_NQR_line_MHz": 8.64}, "Ga2": {"Vzz_1e21_V_per_m2": -3.97, "asymmetry": 0.04, "isotope": "69Ga", "quadrupole_coupling_size_MHz": 16.4, "highest_NQR_line_MHz": 8.2}, "Bi": {"Vzz_1e21_V_per_m2": -36.8, "asymmetry": 0.0, "Vzz_axis": "along c", "isotope": "209Bi", "quadrupole_coupling_size_MHz": 375, "highest_NQR_line_MHz": 62.6}}}, "structure": {"cell": {"a": 4.511, "c": 10.451}, "sites": [["Sr", "2g", 0, 0.5, 0.2376], ["Pd", "1a", 0, 0, 0], ["Pd", "1b", 0.5, 0.5, 0], ["Pd", "2g", 0, 0.5, 0.649], ["Ga", "1c", 0.5, 0.5, 0.5], ["Ga", "2g", 0, 0.5, 0.8885], ["Bi", "1d", 0, 0, 0.5]], "relaxed_in": "r²SCAN", "starting_structure": "a calculated one from the Alexandria database"}, "ground_state": {"method": "r²SCAN", "program": "our DFT code", "energy_above_hull_meV_per_atom": 125, "magnetic_order": "none"}, "notes_on_the_results": {"notes": ["By Löwdin's projections, Bi's p orbital along the axis of Vzz holds 1.21 electrons, and the two across it 1.02 each on average. These counts move charge from anions to cations, so they compare only between sites with like neighbours, and to about 0.03 electron. In our tests an imbalance of under 0.2 electron followed the gradient poorly.", "The gradient at Pd1, Pd2 and Pd3 is what is left of large parts that cancel. In our repeats of gradients over 0.3 × 10²¹ V/m² that passed our other checks, our DFT code's and VASP's sizes differed by over a quarter at 3 of 36 sites of Pd and 12 of 55 of Pt.", "At Sr, Pd1, Pd2, Pd3, Ga1 and Ga2, a coarser mesh of k-points may change the gradient by up to a quarter, or by 0.04 × 10²¹ V/m² where it is small."]}, "run_times": {"this_property": ["Our DFT code, r²SCAN single point with electric field gradients (10 atoms, 1,960 k-points, 800 eV cutoff): 1.8 min on 16 vCPUs (Intel Xeon).", "Our DFT code, r²SCAN single point with electric field gradients (10 atoms, 864 k-points, 800 eV cutoff): 7.8 min on 4 vCPUs (Intel Xeon).", "Our DFT code, r²SCAN single point (10 atoms, 432 k-points): 37 s on 4 vCPUs (AMD EPYC).", "Together these used 62 vCPU-minutes."]}}